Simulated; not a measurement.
{"stack_from_the_bottom_up": "N-terminated rock-salt TaN(111) | NiSi(010)", "subject": "The electrical resistance and the adhesion of a clean, sharp join of two conductors, as at the floor of a via in a chip's wiring.", "series": ["Sharp joins of NiSi and rock-salt TaN (what changes is their faces or their orientation, and with those the strains of the match)", "Sharp joins with N-terminated rock-salt TaN(111) (what changes is the other conductor, and with it the match of the lattices)", "Sharp joins with NiSi(010) (what changes is the other conductor, and with it the match of the lattices)"], "method": {"structure": "Plane-wave PAW r²SCAN in our DFT code, at 0 K, with a smooth cutoff centred on 510 eV and no spin–orbit coupling. The slab has 162 atoms and 85 Å², with vacuum beyond it and a dipole correction. Its crystals share one plane lattice, at which each bulk was relaxed along the normal. Each lead's outer planes keep that bulk's spacing, and the upper ones move as one block. The rest was relaxed with 10 k-points in the plane and 0.2 eV of Gaussian smearing, without spin.", "search": "The search had two stages. In the first, the learned potentials PET-MAD-XS and PET-MAD tried 540 relaxations and short anneals. Those varied each crystal's translation and twin, and the number of each lead's atoms at its face (by whole formula units), which come from or go to its bulk. They kept only unmixed forms whose crystals stayed near their sites beneath their outermost atoms, of which r²SCAN relaxed 6. But this face of TaN can rebuild, so in the second stage it relaxed 8 starts that were made by a fixed rule. Under a perfect face of the conductor, one Ta atom of the outer plane, or about a third, two thirds or all of them, were lifted 1.9 Å, through the N plane. In another start that N plane was slipped sideways. One more Ta was lifted in the first stage's lowest form, and in the second's for as long as that gained. A slip that ended low was tried with the first stage's other counts of atoms too. On the relaxations' k-points the second stage's lowest ended 0.21 J/m² (13% of the work that is given) under the first's, and the lowest on finer k-points is given. Each of those starts had one translation and twin, so a lower form may well exist, and no barrier to rebuilding was calculated. The quoted tests of the search, the relaxed depth and the occupations don't cover a rebuilt form such as this one. The faces' cuts, their orientation and the repeat were chosen, and no deeper mixing or reaction was tried.", "resistance": "Landauer transmission at zero bias between two semi-infinite perfect crystals, from plane-wave PAW DFT in our DFT code, in r²SCAN, PBEsol, LAK (the meta-GGA of Lebeda, Aschebrock and Kümmel) and PBEsol+SOC (with spin–orbit coupling), all on one structure. The junction's potential comes from a slab of 324 atoms, with about 15 Å or more of each crystal, k-points that span 38 Å or more, a Gaussian smearing of 0.1 eV and no search for lower electronic states. Each crystal's potential comes from a bulk run of its own. The plane waves fade out smoothly around 510 eV in r²SCAN, 480 eV in PBEsol, 570 eV in LAK and 480 eV in PBEsol+SOC. The conductance per area, G, is averaged over the electrons' energies at 300 K, with the atoms at rest, and is summed over 56 inequivalent k-points in r²SCAN, on a fixed mesh of 18×6. With G₁ and G₂ the perfect crystals' ballistic conductances, the specific resistance is 1/G − (1/G₁ + 1/G₂)/2, a formula that takes the arriving electrons' directions to be randomised. 1 fΩ m² is 10⁻¹⁵ Ω m².", "adhesion": "The work of adhesion parts two materials. A bare lead is left with a perfect, pure face, for which any atoms come from or go to its bulk. The lower TaN was also relaxed bare from its form in the stack, which ended 0.20 J/m² (12.5% of the work) over that face. Each half keeps the stack's plane lattice, and was shaken and relaxed by r²SCAN, with no search for reconstructions. The energies are single points with 22 k-points and 0.15 eV of smearing, extrapolated to none, each with a search for lower electronic states, which tries other magnetic orders in r²SCAN only. PBEsol and RPBE use r²SCAN's structures, scaled evenly to their own mean volume of the two leads."}, "checks_and_errors": {"resistance": "This method missed its lab check. On sharp joins of 27 pairs of elemental metals, the main method differed from the resistances measured in cold, mostly sputtered multilayers by a factor of 1.8 on average, with 16 too high, and several off by over threefold. A magnet counted by a quarter of the sum of its two spins' resistances. Without the 4 pairs that mix most in those samples the mean factor was 1.6. Where two pairs' measurements differ by over 75%, it ordered them rightly 83% of the time. Through a layer of h-BN it was many orders of magnitude under the one measurement, whose transferred sheet may not have been in clean contact. We found no usable measurement for a conducting liner, a residue or a compound's join. As a second code, SIESTA with TBtrans repeated 88 of our smaller junctions in PBEsol, on the same structures and by the same formula. Of those, 53 had a liner or residue, and 81 were drawn at random. It gave no result on 2 more. It hadn't finished 2 more. Our DFT code's whole resistance differed from SIESTA's by a median 1.9%, and by at most 17%.", "adhesion": "Works of adhesion missed our lab check, on 12 similar pairs, nearly all with Cu. Clean cells at 0 K differed from the measurements, most of which were made hot, by 99% of their size on average (10 too high).", "our_tests_of_these_stacks": "In 12 stacks, longer leads with refined k-points moved the resistance by under 4%, but by 9% through graphene. In eight, denser k-points moved the work by under 1%. Relaxing 4 Å more of each lead moved the work by up to 3%, and the resistance by up to 4% in six joins and by 5, 9 and 21% through three crystalline films. In 12 joins drawn at random, a search of twice the effort from another seed found a form over 0.01 J/m² lower once, by 0.02 J/m². Another orientation can change both values far more. ", "limits": "A real join is often rough, mixed or contaminated. A small repeat has no widely spaced misfit dislocations, and fixes the crystals' orientation and strain. Rock-salt TaN is an exception to that test of the relaxed depth. Against most of our conductors the main method rebuilds this face of TaN, which can raise the resistance severalfold or more, while PBEsol often prefers it whole. A real interface needn't reach its lowest form, so the values are only a rough guide to one."}, "layers_in_r²SCAN": {"lower TaN": {"crystal": "rock salt", "surface_cells": 10, "principal_strains_in_the_plane_percent": [1.7, -0.7], "strain_along_the_normal_percent": -0.7}, "upper NiSi": {"crystal": "MnP type", "axes_of_its_indices_A": [5.1, 3.3, 5.6], "surface_cells": 3, "principal_strains_in_the_plane_percent": [0.7, -1.7], "strain_along_the_normal_percent": 0.6, "least_angle_between_its_closest_rows_of_metal_or_Si_atoms_and_those_of_the_crystal_below_deg": 7}, "atoms_added_to_the_lower_and_the_upper_lead's_perfect_face": [0, -2]}, "resistance": {"by_method": {"r²SCAN": {"conductance_per_fOhm_m2": 0.1641, "perfect_crystal's_ballistic_conductance_per_fOhm_m2": {"lower TaN": 1.68, "upper NiSi": 0.547}, "percent_of_channels_reflected": {"lower TaN": 90.2, "upper NiSi": 70.0}, "percent_that_must_reflect_for_want_of_a_channel_at_the_same_wavevector_of_this_cell": {"lower TaN": 67.0, "upper NiSi": 0.0}, "change_in_the_resistance_on_every_other_k_point_percent": 0.6}, "PBEsol": {"conductance_per_fOhm_m2": 0.1842, "perfect_crystal's_ballistic_conductance_per_fOhm_m2": {"lower TaN": 1.68, "upper NiSi": 0.558}, "percent_of_channels_reflected": {"lower TaN": 89.0, "upper NiSi": 67.0}, "percent_that_must_reflect_for_want_of_a_channel_at_the_same_wavevector_of_this_cell": {"lower TaN": 67.0, "upper NiSi": 0.0}, "change_in_the_resistance_on_every_other_k_point_percent": 0.8}, "LAK": {"conductance_per_fOhm_m2": 0.152, "perfect_crystal's_ballistic_conductance_per_fOhm_m2": {"lower TaN": 1.67, "upper NiSi": 0.543}, "percent_of_channels_reflected": {"lower TaN": 90.9, "upper NiSi": 72.0}, "percent_that_must_reflect_for_want_of_a_channel_at_the_same_wavevector_of_this_cell": {"lower TaN": 67.0, "upper NiSi": 0.0}, "change_in_the_resistance_on_every_other_k_point_percent": 0.5}, "PBEsol+SOC": {"conductance_per_fOhm_m2": 0.1819, "perfect_crystal's_ballistic_conductance_per_fOhm_m2": {"lower TaN": 1.57, "upper NiSi": 0.554}, "percent_of_channels_reflected": {"lower TaN": 88.4, "upper NiSi": 67.2}, "percent_that_must_reflect_for_want_of_a_channel_at_the_same_wavevector_of_this_cell": {"lower TaN": 65.0, "upper NiSi": 0.0}, "change_in_the_resistance_on_every_other_k_point_percent": 0.6}}, "range_across_methods_as_percent_of_their_mean": 24.0, "what_it_adds_to_a_via_of_10_by_10_nm_in_r²SCAN_ohm": 48.8, "specific_resistance_if_the_join_scattered_every_electron_at_random_from_r²SCAN's_leads_fOhm_m2": 1.21, "from_a_separate_search_with_only_the_TaN's_outer_two_planes_free": {"form": "It's that search's lowest form with whole leads, whereas the given form is rebuilt, so the two differ in more than their depth.", "atoms_added_to_the_lower_and_the_upper_lead's_perfect_face": [0, -2], "doubts": ["Some of these results are doubtful; see the notes after them."], "notes_on_the_results": {"doubts": ["In r²SCAN, PBEsol, LAK and PBEsol+SOC: a crystal's potential in the slab strays from its bulk's by over 0.15 eV somewhere, so the slab may be too short."]}}}, "adhesion": {"lower TaN | upper NiSi": {"work_of_adhesion_J_m2": {"r²SCAN": 1.6, "PBEsol": 1.81, "RPBE": 1.01}, "work_functions_of_the_parted_faces_in_r²SCAN_eV": {"lower half": 5.32, "upper half": 4.86}}}, "other_low_forms": [{"r²SCAN_energy_over_the_given_form_J_m2": 0.03, "doubts": ["Some of these results are doubtful; see the notes after them."], "notes": ["At the TaN's face with the upper NiSi, 1 of the outer plane's 10 Ta atoms in a repeat lies 2.2 Å out from its site, beyond the outer N plane's mean height."], "notes_on_the_results": {"doubts": ["In r²SCAN: a crystal's potential in the slab strays from its bulk's by over 0.15 eV somewhere, so the slab may be too short."]}}, {"r²SCAN_energy_over_the_given_form_J_m2": 0.201, "PBEsol_single_point_energy_over_the_given_form_J_m2": 0.144, "RPBE_single_point_energy_over_the_given_form_J_m2": 0.215, "doubts": ["Some of these results are doubtful; see the notes after them."], "notes": ["It's the lowest relaxed form whose crystals are whole, and rebuilt ones that aren't listed may lie under it."], "notes_on_the_results": {"doubts": ["In r²SCAN: a crystal's potential in the slab strays from its bulk's by over 0.15 eV somewhere, so the slab may be too short."]}}], "with_copper_for_comparison": {"N-terminated rock-salt TaN(111) | Cu(111)": {"work_of_adhesion_J_m2": {"r²SCAN": 1.37, "PBEsol": 1.19, "RPBE": 0.79}, "notes": ["It's that search's lowest form with whole leads, whereas the given form is rebuilt, so the two differ in more than their depth.", "Its TaN's face is rebuilt, and its lowest whole form has 2.51 fΩ m² in r²SCAN.", "In r²SCAN a form that is only 0.008 J/m² higher has 1.32 times this resistance, so the value hangs on which of them forms."]}, "Cu(111) | NiSi(010)": {"work_of_adhesion_J_m2": {"r²SCAN": 2.72, "PBEsol": 2.91, "RPBE": 2.0}}}, "bonds_and_charges_in_r²SCAN": {"lower TaN | upper NiSi": {"about": "The lower TaN's first layer here also takes in atoms from beneath its outermost ones, and the spacing counts from the mean height of them all.", "their_ranges_of_heights_A": [1.37, 0.25], "pairs_of_the_two_materials": {"N-Si": {"shortest_A": 1.79, "within_2.18_A": {"per_nm2": 5.9, "mean_A": 1.81}}, "N-Ni": {"shortest_A": 1.93, "within_2.41_A": {"per_nm2": 5.9, "mean_A": 1.98}}, "Ta-Si": {"shortest_A": 2.67, "within_3.07_A": {"per_nm2": 9.5, "mean_A": 2.8}}, "Ta-Ni": {"shortest_A": 2.59, "within_3.3_A": {"per_nm2": 14.2, "mean_A": 2.87}}}, "atoms_at_the_interface": {"lower TaN": {"N": {"atoms": 10, "mean_bader_charge_e": -1.72}, "Ta": {"atoms": 2, "mean_bader_charge_e": 1.71}}, "upper NiSi": {"Ni": {"atoms": 5, "mean_bader_charge_e": -0.28}, "Si": {"atoms": 5, "mean_bader_charge_e": 1.08}}}}, "the leads' deeper relaxed planes": {"lower TaN": {"Ta": {"atoms": 18, "mean_bader_charge_e": 2.05}, "N": {"atoms": 20, "mean_bader_charge_e": -1.83}}, "upper NiSi": {"Ni": {"atoms": 18, "mean_bader_charge_e": -0.59}, "Si": {"atoms": 18, "mean_bader_charge_e": 0.55}}}, "net_bader_charge_e_per_nm2": {"lower TaN": -4.1, "upper NiSi": 4.1}}, "notes": ["In r²SCAN a form that is only 0.030 J/m² higher has 0.74 times this resistance, so the value hangs on which of them forms.", "At the TaN's face with the upper NiSi, 2 of the outer plane's 10 Ta atoms in a repeat lie 2.1 to 2.2 Å out from their sites, beyond the outer N plane's mean height.", "Its work is counted to the lower of two forms of the bare TaN, rebuilt or as cut, and so needn't be that of a quick cleavage. No cut within the TaN was tried, and one may be weaker.", "The TaN's first layer, whose spacing and charges are given, takes in any Ta that lies as far out as some of its N."], "structure": {"about": "The relaxed slab. Its first 30 atoms and its next 36 are perfect crystal, which the lower and the upper lead continue.", "cell_A": [[5.4775, 0.0, 0.0], [0.0, 15.4389, 0.0], [0.0, 0.0, 34.0]], "atoms_A": [["Ta", 2.645, 4.632, 9.019], ["Ta", 5.384, 6.176, 9.019], ["Ta", 2.645, 7.719, 9.019], ["Ta", 5.384, 9.263, 9.019], ["Ta", 2.645, 10.807, 9.019], ["Ta", 5.384, 12.351, 9.019], ["Ta", 2.645, 13.895, 9.019], ["Ta", 5.384, 0.0, 9.019], ["Ta", 2.645, 1.544, 9.019], ["Ta", 5.384, 3.088, 9.019], ["N", 4.455, 4.632, 7.76], ["N", 1.716, 6.176, 7.76], ["N", 4.455, 7.719, 7.76], ["N", 1.716, 9.263, 7.76], ["N", 4.455, 10.807, 7.76], ["N", 1.716, 12.351, 7.76], ["N", 4.455, 13.895, 7.76], ["N", 1.716, 0.0, 7.76], ["N", 4.455, 1.544, 7.76], ["N", 1.716, 3.088, 7.76], ["Ta", 3.526, 6.176, 6.5], ["Ta", 0.788, 7.719, 6.5], ["Ta", 3.526, 9.263, 6.5], ["Ta", 0.788, 10.807, 6.5], ["Ta", 3.526, 12.351, 6.5], ["Ta", 0.788, 13.895, 6.5], ["Ta", 3.526, 0.0, 6.5], ["Ta", 0.788, 1.544, 6.5], ["Ta", 3.526, 3.088, 6.5], ["Ta", 0.788, 4.632, 6.5], ["Ni", 1.856, 14.37, 23.55], ["Ni", 1.856, 4.077, 23.55], ["Ni", 1.856, 9.223, 23.55], ["Ni", 1.171, 11.796, 23.55], ["Ni", 1.171, 1.504, 23.55], ["Ni", 1.171, 6.65, 23.55], ["Si", 5.152, 13.494, 23.55], ["Si", 5.152, 3.201, 23.55], ["Si", 5.152, 8.348, 23.55], ["Si", 3.353, 10.921, 23.55], ["Si", 3.353, 0.628, 23.55], ["Si", 3.353, 5.775, 23.55], ["Ni", 4.595, 11.879, 25.234], ["Ni", 4.595, 1.586, 25.234], ["Ni", 4.595, 6.732, 25.234], ["Ni", 3.91, 9.306, 25.234], ["Ni", 3.91, 14.452, 25.234], ["Ni", 3.91, 4.159, 25.234], ["Si", 2.413, 12.754, 25.234], ["Si", 2.413, 2.462, 25.234], ["Si", 2.413, 7.608, 25.234], ["Si", 0.615, 10.181, 25.234], ["Si", 0.615, 15.327, 25.234], ["Si", 0.615, 5.035, 25.234], ["Ni", 1.856, 14.37, 26.916], ["Ni", 1.856, 4.077, 26.916], ["Ni", 1.856, 9.223, 26.916], ["Ni", 1.171, 11.796, 26.916], ["Ni", 1.171, 1.504, 26.916], ["Ni", 1.171, 6.65, 26.916], ["Si", 5.152, 13.494, 26.916], ["Si", 5.152, 3.201, 26.916], ["Si", 5.152, 8.348, 26.916], ["Si", 3.353, 10.921, 26.916], ["Si", 3.353, 0.628, 26.916], ["Si", 3.353, 5.775, 26.916], ["N", 1.948, 0.045, 15.229], ["N", 4.47, 1.025, 15.59], ["N", 2.122, 3.02, 15.351], ["N", 4.365, 4.87, 15.349], ["N", 1.607, 5.958, 14.993], ["N", 4.444, 7.816, 15.162], ["N", 1.667, 9.23, 14.889], ["N", 4.247, 10.766, 15.148], ["N", 1.688, 12.287, 14.955], ["N", 4.499, 13.699, 15.168], ["Ta", 0.984, 1.6, 16.26], ["Ta", 3.998, 3.015, 16.169], ["Ta", 0.729, 4.176, 14.487], ["Ta", 3.487, 6.13, 13.877], ["Ta", 0.788, 7.518, 14.22], ["Ta", 3.48, 9.127, 13.908], ["Ta", 0.608, 10.785, 14.257], ["Ta", 3.52, 12.386, 13.885], ["Ta", 0.905, 14.071, 14.403], ["Ta", 3.621, 0.018, 13.92], ["N", 2.75, 1.486, 12.73], ["N", 5.467, 3.164, 12.727], ["N", 2.482, 4.565, 12.864], ["N", 5.45, 6.18, 12.719], ["N", 2.34, 7.651, 12.724], ["N", 5.382, 9.333, 12.703], ["N", 2.563, 10.778, 12.812], ["N", 5.42, 12.245, 12.726], ["N", 2.411, 13.931, 12.802], ["N", 5.463, 15.418, 12.955], ["Ta", 1.845, 2.991, 11.754], ["Ta", 4.322, 4.652, 11.652], ["Ta", 1.788, 6.07, 11.402], ["Ta", 4.336, 7.722, 11.699], ["Ta", 1.802, 9.324, 11.449], ["Ta", 4.286, 10.822, 11.427], ["Ta", 1.795, 12.25, 11.451], ["Ta", 4.408, 13.905, 11.679], ["Ta", 1.526, 0.037, 11.631], ["Ta", 4.617, 1.491, 11.584], ["N", 3.596, 3.043, 10.288], ["N", 0.73, 4.554, 10.285], ["N", 3.685, 6.211, 10.226], ["N", 0.726, 7.727, 10.294], ["N", 3.638, 9.17, 10.199], ["N", 0.712, 10.797, 10.269], ["N", 3.622, 12.465, 10.201], ["N", 0.778, 13.885, 10.298], ["N", 3.479, -0.014, 10.293], ["N", 0.905, 1.617, 10.226], ["Ni", 1.758, 14.404, 16.968], ["Ni", 1.785, 4.053, 17.031], ["Ni", 1.748, 9.145, 16.82], ["Ni", 1.332, 11.831, 16.817], ["Ni", 1.398, 6.508, 16.847], ["Si", 5.089, 13.493, 16.86], ["Si", 5.094, 8.044, 16.823], ["Si", 3.46, 10.778, 16.782], ["Si", 3.483, 0.53, 16.993], ["Si", 3.578, 5.57, 16.898], ["Ni", 4.628, 11.871, 18.425], ["Ni", 4.598, 1.673, 18.628], ["Ni", 4.615, 6.684, 18.547], ["Ni", 3.953, 9.26, 18.41], ["Ni", 3.889, 14.438, 18.545], ["Ni", 3.865, 4.124, 18.627], ["Si", 2.433, 12.733, 18.499], ["Si", 2.349, 2.415, 18.486], ["Si", 2.406, 7.616, 18.482], ["Si", 0.653, 10.202, 18.424], ["Si", 0.564, -0.015, 18.536], ["Si", 0.558, 4.976, 18.548], ["Ni", 1.844, 14.357, 20.187], ["Ni", 1.838, 4.069, 20.272], ["Ni", 1.863, 9.23, 20.171], ["Ni", 1.192, 11.777, 20.195], ["Ni", 1.175, 1.502, 20.245], ["Ni", 1.172, 6.652, 20.216], ["Si", 5.163, 13.468, 20.181], ["Si", 5.167, 3.224, 20.247], ["Si", 5.161, 8.359, 20.157], ["Si", 3.391, 10.904, 20.133], ["Si", 3.326, 0.637, 20.212], ["Si", 3.322, 5.781, 20.212], ["Ni", 4.596, 11.875, 21.862], ["Ni", 4.596, 1.58, 21.88], ["Ni", 4.588, 6.757, 21.875], ["Ni", 3.923, 9.32, 21.857], ["Ni", 3.911, 14.445, 21.867], ["Ni", 3.903, 4.172, 21.895], ["Si", 2.422, 12.744, 21.866], ["Si", 2.427, 2.459, 21.899], ["Si", 2.419, 7.624, 21.869], ["Si", 0.621, 10.174, 21.86], ["Si", 0.612, 15.308, 21.874], ["Si", 0.596, 5.055, 21.895]]}, "run_times": ["r²SCAN relaxation of a bulk crystal, in our DFT code, 2 runs (2 to 8 atoms): 6 to 35 s each on 8 vCPUs (AMD EPYC).", "r²SCAN relaxation of the bulk crystals on their common plane lattice, in our DFT code (2 atoms): 111 s on 16 vCPUs (Intel Xeon).", "search for the stack's forms with the learned potentials PET-MAD-XS and PET-MAD, 4 runs (162 atoms): 1,366 to 2,984 s each on 16 vCPUs (AMD EPYC).", "r²SCAN relaxation of the stack, in our DFT code, 16 runs (160 to 164 atoms): 40 to 143 s each on one H100.", "r²SCAN single point of a strained bulk crystal, in our DFT code (8 atoms): 83 s on 16 vCPUs (Intel Xeon 6975P-C).", "r²SCAN relaxation of the stack, in our DFT code, which ended unfinished (164 atoms): 242 s on one H100.", "r²SCAN single point, in our DFT code, 6 runs (80 to 162 atoms): 52 to 105 s each on one H100.", "r²SCAN relaxation of one of the parted halves, in our DFT code, 2 runs (80 to 84 atoms): 12 to 63 s each on one H100.", "r²SCAN relaxation of one of the parted halves, in our DFT code (80 atoms): 320 s on 16 vCPUs (AMD EPYC).", "r²SCAN single point, in our DFT code, in which at least one calculation stopped for want of memory: 874 s on 16 vCPUs (Intel Xeon).", "PBEsol relaxation of a bulk crystal, in our DFT code, 2 runs (2 to 8 atoms): 8 to 32 s each on 16 vCPUs (AMD EPYC, Intel Xeon 6975P-C).", "PBEsol single point, in our DFT code, in which at least one calculation stopped for want of memory: 247 s on 16 vCPUs (AMD EPYC).", "PBEsol single point, in our DFT code, 3 runs (80 to 162 atoms): 30 to 54 s each on one H100.", "RPBE relaxation of a bulk crystal, in our DFT code, 2 runs (2 to 8 atoms): 8 to 27 s each on 16 vCPUs (AMD EPYC, Intel Xeon 6975P-C).", "RPBE single point, in our DFT code, in which at least one calculation stopped for want of memory: 234 s on 16 vCPUs (AMD EPYC).", "RPBE single point, in our DFT code, 2 runs (80 to 162 atoms): 32 to 50 s each on one H100.", "r²SCAN single point, in our DFT code (84 atoms): 718 s on 16 vCPUs (AMD EPYC).", "PBEsol single point, in our DFT code (84 atoms): 349 s on 16 vCPUs (AMD EPYC).", "RPBE single point, in our DFT code (84 atoms): 415 s on 16 vCPUs (AMD EPYC).", "PBEsol single point of a strained bulk crystal, in our DFT code (8 atoms): 74 s on 16 vCPUs (Intel Xeon).", "RPBE single point of a strained bulk crystal, in our DFT code (8 atoms): 42 s on 16 vCPUs (AMD EPYC).", "r²SCAN transmission in our DFT code, 5 runs (294 to 324 atoms): 165 to 213 s each on one H100.", "PBEsol transmission in our DFT code, 2 runs (294 to 324 atoms): 162 to 181 s each on one H100.", "LAK transmission in our DFT code, 2 runs (294 to 324 atoms): 207 to 258 s each on one H100.", "transmission in our DFT code, with no result as it ran out of memory, 2 runs: 209 to 216 s each on one H100.", "PBEsol+SOC transmission in our DFT code, in which at least one calculation stopped for want of memory, 2 runs: 3 s each on 32 vCPUs (AMD EPYC).", "PBEsol+SOC transmission in our DFT code, 2 runs (294 to 324 atoms): 1,261 to 1,487 s each on one H100.", "RPBE single point, in our DFT code (162 atoms): 2,215 s on 32 vCPUs (AMD EPYC 9755).", "r²SCAN relaxation of the stack, in our DFT code, 5 runs (160 to 164 atoms): 565 to 1,236 s each on 32 vCPUs (AMD EPYC)."]}